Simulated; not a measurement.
{"formula": "C7H7BrN2O", "space_group": "P2_1", "property": "band gap", "method": {"name": "HSE06, without phonons or spin–orbit coupling, but for the values that name the coupling", "program": "dft", "known_error": "In our tests on crystals of molecules or rare-gas atoms, HSE06's gap was 2 to 4.6 eV narrower than our G₀W₀'s and 3.8 narrower than one measured band gap, though 0.3 above one edge of absorption."}, "notes": ["HSE06's band edges were sought on its k-mesh, at points where the ground state's bands lie at or near their edges, and where its own levels pointed to a narrower gap. So a place that symmetry doesn't fix is usually taken from those bands, and is only rough.", "Coordinates of k are in the reciprocal axes of the conventional cell."], "values": {"band_gap_eV": 4.59, "gap_type": "indirect", "valence_top_at": "zone-boundary point k = (0.5, 0, −0.5)", "conduction_bottom_at": "near k = (0, 0.47, 0.5)", "least_direct_gap_eV": 4.79, "least_direct_gap_at": "near k = (0.02, 0.43, −0.16)", "band_gap_with_spin_orbit_eV": 4.59}, "structure": {"cell": {"a": 4.577, "b": 5.312, "c": 15.518, "beta": 96.89}, "sites": [["C", "2a", -0.001, 0, 0.2569], ["C", "2a", 0.0784, 0.8376, 0.1936], ["C", "2a", 0.1482, 0.9889, 0.3401], ["C", "2a", 0.2214, 0.3655, 0.0922], ["C", "2a", 0.3041, 0.6633, 0.2141], ["C", "2a", 0.3737, 0.8177, 0.3617], ["C", "2a", 0.4499, 0.6543, 0.2983], ["H", "2a", -0.0326, 0.8499, 0.128], ["H", "2a", 0.1776, 0.6339, 0.7589], ["H", "2a", 0.2355, 0.0995, 0.9985], ["H", "2a", 0.3793, 0.9734, 0.8472], ["H", "2a", 0.3752, 0.0187, 0.6854], ["H", "2a", 0.4196, 0.7073, 0.954], ["H", "2a", 0.4877, 0.8094, 0.4269], ["O", "2a", 0.0533, 0.8766, 0.9129], ["N", "2a", 0.358, 0.2194, 0.0389], ["N", "2a", 0.4003, 0.5019, 0.1513], ["Br", "2a", 0.0425, 0.2144, 0.4264]], "relaxed_in": "r²SCAN+rVV10", "starting_structure": "a measured one from the Crystallography Open Database"}, "ground_state": {"method": "r²SCAN+rVV10", "program": "dft", "energy_above_hull_meV_per_atom": 225, "band_gap_eV": 3.8, "magnetic_order": "none"}, "notes_on_the_results": {"notes": ["Spin–orbit coupling doesn't change the gap in r²SCAN on this structure, and so is taken not to change HSE06's."]}, "run_times": {"this_property": ["HSE06 single point with band energies (36 atoms, 18 k-points, bands at 10 k-points): 39 s on 16 vCPUs (Intel Xeon).", "r²SCAN single point (36 atoms, 24 k-points): 19 s on 4 vCPUs (Intel Xeon).", "r²SCAN single point (36 atoms, 112 k-points): 23 s on 16 vCPUs (Intel Xeon).", "r²SCAN single point with band energies, 3 runs (36 atoms, 24 k-points): from 15 s (bands at 39 k-points) to 22 s (bands at 70 k-points) on 16 vCPUs (Intel Xeon), summing to 54 s.", "r²SCAN+SOC single point with band energies (36 atoms, 24 k-points, with a search for the band edges over many further k-points): 1.7 min on 16 vCPUs (Intel Xeon).", "Together these used 60 vCPU-minutes.", "Of these, the runs added for a study of the band edges with spin–orbit coupling (methods run: r²SCAN, r²SCAN+SOC) used 50 vCPU-minutes.", "A calculation may also rest on runs that weren't added for it."]}}